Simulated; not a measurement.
{"formula": "KSbSe2", "space_group": "P-1", "property": "the band gap as a Kohn–Sham gap plus an explicit derivative discontinuity", "method": {"name": "the GLLB-SC potential, starting from the crystal as relaxed in r²SCAN+rVV10", "program": "GPAW 26.7.0", "run_in": "GLLB-SC", "in_general": "Kuisma and colleagues' potential (2010) models exact exchange, and jumps when an electron is added. It runs self-consistently on the ground state's structure, in any antiferromagnetic order, without spin–orbit coupling. Against measured gaps (Tran and Blaha's list, 2017), at measured cells, ours err by 0.35 eV without bias for 29 common s–p semiconductors. They average 0.8 eV too high for 19 wide-gap insulators, and 0.9 too low for four copper(I) compounds. GPAW gives the levels and the discontinuity, and our own scripts find the band edges. Any check in JDFTx uses pseudopotentials from an atomic solver of our own, since it can't read GPAW's files."}, "structure": {"cell": {"a": 6.435, "b": 6.435, "c": 12.427, "alpha": 99.34, "beta": 99.13, "gamma": 103.32}, "sites": [["K", "2i", 0.063, 0.3236, 0.1538], ["K", "2i", 0.4125, 0.7244, 0.5868], ["Sb", "2i", 0.0772, 0.1989, 0.65], ["Sb", "2i", 0.4897, 0.7742, 0.087], ["Se", "2i", 0.0681, 0.216, 0.4066], ["Se", "2i", 0.1009, 0.2142, 0.8796], ["Se", "2i", 0.4757, 0.8155, 0.8628], ["Se", "2i", 0.493, 0.2524, 0.6753]], "relaxed_in": "r²SCAN+rVV10", "starting_structure": "a measured one from the Crystallography Open Database"}, "values": {"band_gap_in_GLLB-SC_in_eV": 2.6, "excess_of_the_least_direct_gap_over_the_band_gap_in_GLLB-SC_in_eV": 0.04}, "notes_on_the_results": {"notes": ["Band gap in GLLB-SC, by GPAW, on the structure that r²SCAN+rVV10 gave: 2.60 eV, indirect, from the zone-boundary point k = (0, 0.5, 0) to a point near k = (−0.48, 0.2, 0.31). The least direct gap is 2.64 eV, at the zone-boundary point k = (0, 0.5, 0). Here k is in the reciprocal axes of the conventional cell.", "The Kohn–Sham levels lie 1.76 eV apart, and the derivative discontinuity raises the empty ones by 0.84 eV.", "Band gap in r²SCAN+rVV10 itself, by our DFT code in the ground state: 1.64 eV, indirect, from the zone-boundary point k = (0, 0.5, 0) to a point near k = (−0.49, 0.15, 0.32)."]}, "run_times": {"this_calculation": ["GPAW, GLLB-SC ground state and band-edge search (16 atoms, 24 k-points): 10 min on 16 vCPUs (Intel Xeon)."]}}